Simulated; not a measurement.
{"fragment": "Ni(tmeda)Cl2", "formula": "NiC6H16N2Cl2", "covered_by": "Al*, 20 in the cell, or 12.2 a nm²", "abbreviations": {"tmeda": "tetramethylethylenediamine, C6H16N2"}, "face": "NiAl(110)", "about": "Part of a network of reactions for the thermal atomic layer deposition of NiAl on itself. The slab was cut from the crystal at rev-vdW-DF2's lattice (a = 2.881 Å), and is 6.2 Å thick, with its lowest 50% of atoms held and Al and Ni outermost. In rev-vdW-DF2 it had the lowest surface energy of 8 endings of 5 low-index faces that aren't polar, each in its smallest cell, at chemical potentials midway between those of the film's equilibria with its two neighbouring solids. In rev-vdW-DF2's tests of this slab with Cl, CO and an adatom, a finer k-mesh than the energies' moved an energy of adsorption by up to 0.02 eV (1.2%), a wider cell (where the site was the same) by 0.01 eV (1.1%), and more held layers by 0.04 eV (2.9%), where the percentages are of those energies' mean size.", "method": "Plane-wave PAW DFT in our DFT code. rev-vdW-DF2 made the structures and vibrations, from starts that learned potentials proposed, and r²SCAN+rVV10, optB88-vdW and RPBE are single points on those structures. optB88-vdW is close kin to rev-vdW-DF2, so their agreement shows little. RPBE has no dispersion, so it binds large fragments too weakly, to the slab and to each other. A star marks what is adsorbed. Energies are electronic, with no zero-point energy unless they say so. PET-MAD ran with D3 dispersion. The slab is Al56Ni56, with its lowest 56 atoms held, in a cell of 1.64 nm² by 27.5 Å, with a dipole correction. Its k-mesh is 2×2 shifted for structures and 3×3 for energies, which are extrapolated from a Gaussian smearing of 0.2 eV. Each energy had a search for lower electronic states. rev-vdW-DF2's also tested for a magnet, and the other methods have spin only where it found one. In a bond or a structure the slab's atoms are marked (s) and the layer's (l), and z is from the slab's highest atom under the layer alone. Atoms count as bonded within 1.22 times the sum of their covalent radii plus 0.1 Å, and hollows of different stacking aren't told apart. Wavenumbers are with the slab held still, so by the reduced mass the stretch of a bond to one of its atoms is too low, by up to about half where that atom is much the lighter. The layer is held still too, so the stretch of a heavy atom's bond to one of its light atoms can be several times too low. The layer serves as the surface. Its atoms stay near their places in the lowest arrangement found in which all touch the slab, and none of the slab's moves by over about 1.8 Å. Each energy is taken against that layer alone. Whatever the equation names is added to the whole layer. Whether such a layer would form, or last at a process's temperature, isn't tested here.", "the_layer_alone_in_rev-vdW-DF2": {"copies_by_their_bonds": {"Al to 1 Al and 2 Ni": 10, "Al to 2 Al and 1 Ni": 6, "Al to 2 Al and 2 Ni": 4}, "contacts_of_bonding_length_between_copies": {"Al–Al": 47}}, "known_errors": ["Against 9 binding energies of H, O and small molecules on Ru, Rh and Ir, derived from measurements, the mean absolute error was 0.33 eV (29% of the mean size) in rev-vdW-DF2, 0.49 (43%) in r²SCAN+rVV10, 0.33 (29%) in optB88-vdW and 0.29 (25%) in RPBE. In rev-vdW-DF2, all of them were too strong. RPBE's error is mostly that of NH₃ and two alkanes, which it binds too weakly or not at all. In rev-vdW-DF2, 7 differences between them of over 0.2 eV (0.61 on average) were 25% off, and 100% had the right sign. So rev-vdW-DF2 missed our pass mark (0.2 eV and 25%, with differences under 50% off and 85% right in sign). Trends between faces are barely tested. No measured case had a halogen, a precursor or a large ligand, or was on Mo or a compound.", "In all 26 whole reactions that were checked against tabulated enthalpies (of metal halides, carbonyls and RuO₄), all four methods put the way from the gaseous precursor to the film too far uphill, by a mean 1.6 to 1.9 eV a molecule (47% to 57% of the mean size). Their spread doesn't show this error, and how it's shared among the steps is unknown.", "That check is of clean faces. Among spectators only two values were checked, water's binding among O on Ru and CO's barrier to burning among O on Rh (with 0.44 of a layer, against the measured 0.5), and the mean absolute error was 0.18 eV (20% of the mean size) in rev-vdW-DF2, 0.33 (37%) in r²SCAN+rVV10, 0.18 (21%) in optB88-vdW and 0.27 (30%) in RPBE. These are too few for a pass.", "A lower arrangement may exist. A fragment that is no step's reactant has seldom had such a start.", "Of 161 random states and tops on covered faces, a search twice as long from another seed found one lower by over 0.1 eV for 29 (18%), by 1.12 eV at most, and only a higher one for 25. It found one for 1 of the 2 that had none.", "In 14 random cases with no spin in the narrower cells, VASP's r²SCAN+rVV10 gave the saddles' heights over their two ends within 0.008 eV of this program's on average (1.0% of their mean size), and 0.04 eV at worst."], "search": "The learned potential PET-MAD relaxed 112 starts, and then 96 changes to the lowest. The starts brought the free molecule down onto the layer, so a lower form may lie behind a barrier. Another learned potential relaxed the lowest again, with more starts. DFT relaxed 4 of the proposed structures.", "reaction": "Ni(tmeda)Cl2(g) → Ni(tmeda)Cl2*", "its_energy_eV": {"covered": {"rev-vdW-DF2": -2.01, "r²SCAN+rVV10": -1.83, "optB88-vdW": -2.19, "RPBE": -0.72, "range": "1.47 eV, 87% of their mean size (0.36 eV without RPBE)", "signs": "agree"}, "clean": {"rev-vdW-DF2": -1.61, "r²SCAN+rVV10": -1.44, "optB88-vdW": -1.77, "RPBE": -0.08}}, "rise_from_the_clean_face_eV": {"rev-vdW-DF2": -0.39, "r²SCAN+rVV10": -0.38, "optB88-vdW": -0.42, "RPBE": -0.64, "range": "0.26 eV, 57% of their mean size (0.04 eV without RPBE)", "signs": "agree"}, "in_rev-vdW-DF2": {"bonded": "Cl to 1 Al (×2)", "bonded_on_the_clean_face": "Cl to 1 Al and 1 Ni; Cl to 1 Al", "bonds_to_the_slab_Å": {"Cl26–Al(l)": [2.29], "Cl27–Al(l)": [2.29]}, "own_bonds_Å": {"Ni1–N6": 2.13, "C2–N6": 1.48, "N6–C7": 1.48, "N6–C11": 1.48, "C11–C14": 1.51, "Ni1–N17": 2.09, "C14–N17": 1.48, "N17–C18": 1.48, "N17–C22": 1.48, "Ni1–Cl26": 2.34, "Ni1–Cl27": 2.37}, "bader_charge_e": -0.85, "bader_charges_e": {"Ni1": 0.6, "C2": 0.29, "N6": -0.93, "C7": 0.3, "C11": 0.31, "C14": 0.31, "N17": -0.93, "C18": 0.29, "C22": 0.29, "Cl26": -0.8, "Cl27": -0.8}, "work_function_eV": {"the_layer_alone": 4.48, "with_it": 3.08}, "moment_of_the_cell_μB": 0.99, "structure_Å": "Ni1 0.00 0.00 4.91; C2 -1.17 -2.67 5.59; H3 -2.10 -2.23 5.22; H4 -1.40 -3.48 6.30; H5 -0.63 -3.09 4.73; N6 -0.33 -1.64 6.23; C7 0.90 -2.30 6.73; H8 1.41 -2.80 5.90; H9 1.58 -1.54 7.15; H10 0.65 -3.04 7.52; C11 -1.05 -1.05 7.39; H12 -1.57 -1.84 7.96; H13 -0.30 -0.60 8.05; C14 -2.04 0.00 6.92; H15 -2.56 0.45 7.79; H16 -2.80 -0.46 6.27; N17 -1.35 1.04 6.12; C18 -0.54 1.92 7.00; H19 -0.09 2.71 6.38; H20 -1.18 2.39 7.77; H21 0.27 1.36 7.48; C22 -2.37 1.87 5.45; H23 -1.88 2.63 4.83; H24 -3.02 2.36 6.19; H25 -2.98 1.23 4.79; Cl26 1.87 -1.04 3.97; Cl27 0.65 1.99 3.81; Al(l) 2.71 -1.35 1.86; Al(l) -0.25 2.82 1.87"}, "notes": ["Each method takes the free molecule at its own lowest spin, with 0 unpaired electrons in rev-vdW-DF2, but 2 in r²SCAN+rVV10 and 2 in RPBE. On the surface they all began from rev-vdW-DF2's spin, so one that favours another may bind it too weakly, by up to several tenths of an eV."], "doubts": ["Some of these results are doubtful; see the notes after them."], "notes_on_the_results": {"doubts": ["In rev-vdW-DF2 2 of 4 starts of Ni(tmeda)Cl2* didn't stay as they were. The lowest of those became Ni(tmeda)Cl* + Cl*, 2.03 eV below the given state, which may be short-lived.", "On PET-MAD 18 of 112 starts of Ni(tmeda)Cl2* broke up, so it may split as it lands. Its state is only the lowest that stayed whole."]}, "run_times": ["a search for a fragment's layers with the learned potential PET-MAD (146 atoms): 3,855 s on 16 vCPUs (AMD EPYC).", "anneals by molecular dynamics, and relaxations with a learned potential, and not DFT (132 atoms): 59 s on one shared H100.", "relaxations with a learned potential, and not DFT, 2 runs (132 to 159 atoms): 1 to 39 s each on one shared H100.", "rev-vdW-DF2 relaxation of a slab in our DFT code, 8 runs (132 to 159 atoms): 71 to 1,919 s each on 16 vCPUs (AMD EPYC, Intel Xeon).", "rev-vdW-DF2 single point on a slab in our DFT code, with a search for lower electronic states, 3 runs (132 atoms): 49 to 558 s each on 16 vCPUs (AMD EPYC).", "a search for a fragment's poses with the learned potential PET-MAD (159 atoms): 1,999 s on 16 vCPUs (AMD EPYC).", "r²SCAN+rVV10 single point on a slab in our DFT code, with a search for lower electronic states (132 atoms): 943 s on 16 vCPUs (Intel Xeon).", "optB88-vdW single point on a slab in our DFT code, with a search for lower electronic states (132 atoms): 141 s on 16 vCPUs (Intel Xeon).", "RPBE single point on a slab in our DFT code, with a search for lower electronic states (132 atoms): 125 s on 16 vCPUs (Intel Xeon).", "rev-vdW-DF2 single point on a slab in our DFT code, with a search for lower electronic states (159 atoms): 247 s on 32 vCPUs (AMD EPYC).", "rev-vdW-DF2 force constants of an adsorbate by finite differences in our DFT code, 5 runs (159 atoms): 1,393 to 8,425 s each on 16 vCPUs (AMD EPYC, Intel Xeon).", "r²SCAN+rVV10 single point on a slab in our DFT code, with a search for lower electronic states (159 atoms): 368 s on 32 vCPUs (AMD EPYC).", "optB88-vdW single point on a slab in our DFT code, with a search for lower electronic states (159 atoms): 359 s on 32 vCPUs (Intel Xeon).", "RPBE single point on a slab in our DFT code, with a search for lower electronic states (159 atoms): 652 s on 32 vCPUs (Intel Xeon)."]}